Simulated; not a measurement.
{"formula": "La3Zn2", "space_group": "I4/mmm", "property": "magnetic ground state among collinear orders", "method": {"name": "r²SCAN", "program": "dft", "known_error": "On metals with no moment on V to Ni or in an f shell in our tests, it told rightly whether a magnet has a net moment or is an antiferromagnet in 4 of 7, gave moments to 7 of 18 that have no magnetic order, and made weak magnets' moments several times too large. Its competing phases and elements may have used one too. Put on one zero, their energies agreed within 0.13 meV per atom in nine of ten, but about one magnetic run in fifty ended in another state."}, "notes": ["The moments are spins alone, and a site's is that within a sphere whose radius is about 0.4 of its atom's shortest bond.", "A label such as La1 counts that element's sites, in the structure's order.", "The polarisation is averaged over about 0.1 eV."], "caution": "Some of these results are doubtful; see the notes after them.", "values": {"magnetic_order": "ferrimagnetic", "kind_of_order_is_decided_in_this_method": false, "net_moment_μB_per_formula_unit": 0.52, "magnetisation_T": 0.042, "site_moments_μB": {"La1": -0.11, "La2": 0.18, "Zn": -0.05}, "spin_polarisation_at_fermi_level_percent": 17, "list_of_orders": [{"order": "parallel spins on La2 with La1 opposed", "energy_meV_per_magnetic_atom": 0}, {"order": "spins opposed in all of the La2–La2 pairs at 7.19 Å", "energy_meV_per_magnetic_atom": 1.3}, {"order": "no moments", "energy_meV_per_magnetic_atom": 13.0}]}, "structure": {"cell": {"a": 3.815, "c": 19.709}, "sites": [["La", "2a", 0, 0, 0], ["La", "4e", 0, 0, 0.1824], ["Zn", "4e", 0, 0, 0.4049]], "relaxed_in": "r²SCAN", "starting_structure": "a calculated one from the Alexandria database"}, "ground_state": {"method": "r²SCAN", "program": "dft", "energy_above_hull_meV_per_atom": 4}, "notes_on_the_results": {"notes": ["By their coarse meshes of k-points, the list's energies can be several meV off.", "The magnetic order is undecided, since the lowest states are too close to rank with confidence. One of them has opposed spins and no net moment, and the values are for another. Spins are opposed in all of the La1–La2 pairs at 3.59 Å and in none of the La2–La2 pairs at 3.79 Å. DFT often gives a metal weak moments that the real one lacks, so this one's may not be real.", "No state is clearly lower than this one, of those found from nine collinear starts. The list's distances and energies, per La, are from rougher runs with fewer k-points, on the structure relaxed from parallel spins. With the full k-points, and relaxed only where that promised a gain, the best other state whose large spins aren't parallel lies 3.3 meV per La higher. One rougher run, whose opposed spins are slight within the atomic spheres, ended 3.8 meV per La above parallel spins, and isn't counted among the other states."]}}